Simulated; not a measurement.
{"formula": "Sr3LaMn2W2O12", "space_group": "P2_1", "property": "Bader charges", "method": {"name": "r²SCAN+U (U = 1.7 eV on Mn and 3 eV on W), with Bader's analysis of the density", "program": "our DFT code", "known_error": "In our tests on over 100 crystals, our DFT code's and VASP's mean charges of an element differed by 0.01 e in the median, and by about 0.3 e at most, in perchlorates, where our DFT code's match a calculation with all the electrons."}, "notes": ["Sites are numbered by element in the order of the structure's list, and are given only where an element's atoms differ by 0.05 e or more.", "A Bader charge is not an oxidation state: in a salt it's usually smaller, and in an alloy it also counts how the atoms share the space.", "Our own script averages the atoms' charges, and gives any maximum of the density on a bond between two like atoms of a non-metal or metalloid to those atoms.", "The values leave out spin–orbit coupling.", "The remaining notes are on the crystal's structure and ground state.", "The gap in r²SCAN+U may be too narrow, but a U on Mo or W can also open a gap in a crystal that is really a metal.", "The magnetic orders were compared without spin–orbit coupling, which is strong on W, and can change which is lowest.", "r²SCAN+U can choose the wrong magnetic order, or give one to a crystal that really has none."], "caution": "The crystal's structure or ground state is in some doubt; see the notes after the results.", "values": {"mean_charges_e": {"Sr": 1.63, "La": 2.16, "Mn": 1.56, "W": 2.99, "O": -1.34}, "charges_of_unlike_sites_e": {"W1": 2.81, "W2": 3.16, "O1": -1.32, "O2": -1.37, "O3": -1.37, "O4": -1.33, "O5": -1.31, "O6": -1.36, "O7": -1.33, "O8": -1.32, "O9": -1.37, "O10": -1.33, "O11": -1.34, "O12": -1.37}, "mean_basin_volumes_Å3": {"Sr": 16.0, "La": 17.9, "Mn": 9.5, "W": 9.0, "O": 13.2}}, "structure": {"cell": {"a": 5.693, "b": 5.766, "c": 15.946, "beta": 90.25}, "sites": [["Sr", "2a", 0.236, 0.0077, 0.0002], ["Sr", "2a", 0.2441, 1, 0.4992], ["Sr", "2a", 0.2599, 0.9344, 0.7549], ["La", "2a", 0.2578, 0.9287, 0.2428], ["Mn", "2a", 0.2477, 0.4647, 0.3744], ["Mn", "2a", 0.254, 0.4716, 0.8772], ["W", "2a", 0.2458, 0.4702, 0.124], ["W", "2a", 0.2494, 0.4671, 0.6243], ["O", "2a", -0.013, 0.264, 0.6065], ["O", "2a", 0.0322, 0.7669, 0.8899], ["O", "2a", 0.0464, 0.7537, 0.1088], ["O", "2a", 0.0547, 0.7335, 0.6039], ["O", "2a", 0.1694, 0.4844, 0.7407], ["O", "2a", 0.178, 0.4912, 0.2452], ["O", "2a", 0.3207, 0.4501, 0.5066], ["O", "2a", 0.3277, 0.4582, 0.01], ["O", "2a", 0.4439, 0.186, 0.15], ["O", "2a", 0.4548, 0.2055, 0.6457], ["O", "2a", 0.478, 0.1631, 0.3553], ["O", "2a", 0.4834, 0.1882, 0.8511]], "relaxed_in": "r²SCAN+U (U = 1.7 eV on Mn and 3 eV on W)", "starting_structure": "a calculated one from the Materials Project"}, "ground_state": {"method": "r²SCAN+U", "program": "our DFT code", "energy_above_hull_meV_per_atom": 18, "magnetic_order": "antiferromagnetic"}, "notes_on_the_results": {"notes": ["The remaining notes are on the crystal's structure and ground state.", "Another structure of this formula, one from the Materials Project in space group P1, lies 6 meV per atom below the crystal.", "The lowest calculated mixture of competing phases rests on the fitted energy of W, with which that metal's compounds are usually off by 0.1 eV for each of its atoms, and seldom by over 0.3. Alloys and other metal-rich compounds of W are left out in r²SCAN+U, and one of them might lower the mixture."]}, "run_times": {"this_property": ["Our DFT code, r²SCAN+U single point with Bader charges (40 atoms, 80 k-points, spin-polarised): 9.2 min on 16 vCPUs (Intel Xeon)."]}}